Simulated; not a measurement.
{"formula": "Na3TlPu2Se6", "space_group": "C2/m", "property": "altermagnetism and spin splitting", "method": {"name": "r²SCAN+rVV10", "program": "dft", "known_error": "Its classing of a given order agreed with a second analysis for all 137 antiferromagnets in our tests, so it is as sure as the calculated order and structure."}, "notes": ["These values belong to the calculated collinear order, which may well not be the real one, and another order would have others.", "The values leave out spin–orbit coupling.", "The remaining notes are on the crystal's structure and ground state.", "A partly filled 5f shell has several states in r²SCAN, and a calculation can end in one that is up to 0.1 eV per atom above the lowest, with another gap and another ranking of the magnetic orders.", "The moments on plutonium are the spins alone, without the orbital moment, which opposes the spin and is usually as large or larger. The real moments on plutonium, and their order, may be quite different, or they may vanish. With five 5f electrons plutonium's real moment is about 1 μB at most, and with six it is zero, so a larger spin here doesn't mean a larger real moment.", "r²SCAN puts the filled 5f levels of plutonium too high and the empty ones too low, so the real gap may be much wider than r²SCAN's.", "The ground state's band edges weren't searched for again with spin–orbit coupling, so its gap with that may be too wide. The ground state's two gaps alone don't show whether spin–orbit coupling has inverted the bands.", "r²SCAN+rVV10 can choose the wrong magnetic order, or give one to a crystal that really has none."], "caution": "The crystal's structure or ground state is in some doubt; see the notes after the results.", "structure": {"cell": {"a": 7.39, "b": 12.898, "c": 7.183, "beta": 110.78}, "sites": [["Na", "2a", 0, 0, 0], ["Na", "4g", 0, 0.3468, 0], ["Tl", "2d", 0, 0.5, 0.5], ["Pu", "4h", 0, 0.1683, 0.5], ["Se", "4i", 0.2125, 0, 0.7369], ["Se", "8j", 0.2348, 0.1843, 0.263]], "relaxed_in": "r²SCAN+rVV10", "starting_structure": "a calculated one from the Alexandria database"}, "values": {"is_altermagnet": false, "largest_spin_moment_within_a_sphere_μB": 4.27}, "ground_state": {"method": "r²SCAN+rVV10", "program": "dft", "energy_above_hull_meV_per_atom": 25, "magnetic_order": "antiferromagnetic", "kind_of_order_is_decided_in_this_method": false}, "notes_on_the_results": {"notes": ["In the calculated order, spins are parallel out to 4.34 Å, and opposed in all of the Pu–Pu pairs at 7.13 Å and in all at 7.18 Å. The real crystal's pattern can be another.", "It isn't an altermagnet, since a translation takes one spin's atoms to the other's, which makes the two spins' bands the same at every k-point. None of the orders that were searched is one.", "The remaining notes are on the crystal's structure and ground state.", "The magnetic order is undecided, since the lowest states are too close to rank with confidence."]}}